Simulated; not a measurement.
{"formula": "Cu2O(SeO4)", "space_group": "C2/c", "property": "relaxed structure and formation energy", "method": {"name": "r²SCAN+U (U = 3 eV on Cu)", "program": "dft", "known_error": "On oxides, oxysalts and halides of mono- and divalent Cu in our tests, each left out of the fit of its elements' energies, it missed measured formation enthalpies by 0.02 eV per atom on average. Its competing phases and elements may have used any of our builds. Put on one zero, their energies agreed within 0.13 meV per atom in nine of ten, but about one magnetic run in fifty ended in another state."}, "notes": ["A learned potential took the relaxation's first steps, and DFT finished it. No distortion of lower symmetry was looked for, except any that an order of spins or orbitals brings, so the crystal may be unstable against one.", "The hull is built from a list of measured and predicted phases of these elements, in the same method. Most of those were relaxed by a learned potential and then loosely by DFT, which in a few left the potential's cell as it was.", "The energies of the metals with a U, and of O₂, F₂ and Cl₂, each have a shift that is fitted to measured formation enthalpies.", "A label such as Cu1 counts that element's sites, in the structure's order.", "The formation energy is relative to Cu's fitted energy, trigonal Se and O₂'s fitted energy.", "In our tests on ten oxides and oxychlorides of divalent Cu, the gap in r²SCAN with a U missed measured ones by 0.4 eV on average, and was from 1.0 too narrow to 0.4 too wide.", "r²SCAN+U can choose the wrong magnetic order, or give one to a crystal that really has none."], "caution": "Some of these results are doubtful; see the notes after them.", "structure": {"cell": {"a": 7.892, "b": 8.032, "c": 6.898, "beta": 121.83}, "sites": [["Cu", "4a", 0, 0, 0], ["Cu", "4c", 0.25, 0.25, 0], ["Se", "4e", 0, 0.355, 0.25], ["O", "4e", 0, 0.8724, 0.25], ["O", "8f", 0.1021, 0.222, 0.1543], ["O", "8f", 0.1783, 0.4678, 0.4473]], "relaxed_in": "r²SCAN+U (U = 3 eV on Cu)", "before_relaxation": {"source": "a calculated one from the Alexandria database", "space_group": "C2/c", "cell": {"a": 9.009, "b": 7.502, "c": 7.308, "beta": 126.68}, "sites": [["Cu", "4a", 0, 0, 0], ["Cu", "4c", 0.25, 0.25, 0], ["Se", "4e", 0, 0.3653, 0.25], ["O", "4e", 0, 0.8753, 0.25], ["O", "8f", 0.0749, 0.234, 0.1298], ["O", "8f", 0.1857, 0.4894, 0.4372]]}}, "values": {"formation_energy_eV_per_atom": -0.74, "energy_above_hull_meV_per_atom": 63, "band_gap_eV": 1.71, "gap_is_direct": false, "least_direct_gap_eV": 1.79, "density_g_per_cm3": 5.11, "volume_Å3_per_atom": 11.61, "magnetic_order": "antiferromagnetic", "kind_of_order_is_decided_in_this_method": true, "net_moment_μB_per_formula_unit": 0.0, "dimensions_of_bonding": 3, "is_polar": false, "nearest_neighbours_Å": {"Se–O": 1.62, "Cu–O": 1.96}, "neighbours": {"Cu1": "6 O (4 at 2.01 and 2 at 2.38 Å) [CuO₆ octahedron, uneven bonds, angles 73 to 107°]", "Cu2": "6 O (2 at 1.96, 2 at 2.06 and 2 at 2.32 Å) [CuO₆ octahedron, uneven bonds, angles 73 to 107°]", "Se": "4 O (2 at 1.62 and 2 at 1.67 Å) [SeO₄ tetrahedron, angles 100 to 114°]", "O1": "4 Cu (2 at 2.01 and 2 at 2.06 Å)", "O2": "1 Se at 1.67 Å and 2 Cu at 1.96 and 2.01 Å", "O3": "1 Se at 1.62 Å and 2 Cu at 2.32 and 2.38 Å"}, "shortest_distances_of_other_pairs_Å": {"Cu–Cu": 2.82}, "lowest_mixture_of_other_formulas": [{"formula": "CuSeO4", "space_group": "Pnma", "share_of_atoms": 0.75, "formation_energy_eV_per_atom": -0.8, "structure_is_from": "the Materials Project"}, {"formula": "CuO", "space_group": "C2/c", "share_of_atoms": 0.25, "formation_energy_eV_per_atom": -0.813, "structure_is_from": "the Materials Project"}], "energy_above_that_mixture_meV_per_atom": 63}, "notes_on_the_results": {"notes": ["Through its 6 O, each Cu shares faces with 2 Cu, and corners with 4 Cu (Cu–O–Cu 119 to 123°) and 4 Se. Through its 4 O, Se shares corners with 8 Cu.", "Another structure of this formula, one built by analogy with a form of Cu₂SO₅, in space group C2/m, lies 52 meV per atom below the crystal. That structure has a formation energy of −0.792 eV per atom and 12.7 Å³ per atom, and is listed with 16 atoms in its primitive cell. On its own mesh of k-points, that structure's gap is 1.6 eV in r²SCAN+U (a full calculation may find another magnetic order, and a gap that differs by about 1 eV).", "Occupations of the d shells' natural orbitals, out of 1 for each spin, with U = 3 eV on Cu: Cu1, majority 1.00 × 2, 0.99 × 3 and minority 1.00 × 3, 0.99, 0.33; Cu2, majority 1.00 × 2, 0.99 × 3 and minority 1.00 × 3, 0.99, 0.34.", "The electrons with a U may settle in several states, and this is the lowest that a search found in this cell.", "The band gap is indirect, from Γ to the zone-boundary point k = (0, 0, 0.5). The least direct gap lies at the zone-boundary point k = (0, 0, 0.5). Here k is in the reciprocal axes of the conventional cell."]}, "run_times": {"relaxation_and_ground_state": ["The learned potential PET-MAD, first guess at the structure, which DFT may not use (16 atoms): 13 s on 4 vCPUs (AMD EPYC).", "r²SCAN+U single point, 19 runs: from 7 s (16 atoms, 32 k-points, light settings) to 26 s (32 atoms, 16 k-points, spin-polarised, light settings) on 4 vCPUs, summing to 5.7 min.", "r²SCAN+U single point, 11 runs (spin-polarised): from 9 s (16 atoms, 96 k-points, light settings) to 47 s (32 atoms, 120 k-points) on 16 vCPUs (AMD EPYC), summing to 3.6 min.", "r²SCAN+U search for the lowest filling of the orbitals, 2 runs (16 atoms, spin-polarised, light settings): 16 s (18 k-points) and 77 s (16 k-points) on 4 vCPUs (AMD EPYC).", "r²SCAN+U relaxation, 6 runs (spin-polarised): from 12 s (16 atoms, 60 k-points, 2 steps) to 49 s (32 atoms, 36 k-points, 4 steps) on 16 vCPUs (AMD EPYC), summing to 2.2 min.", "r²SCAN+U single point with band energies, 2 runs (16 atoms, 240 k-points, spin-polarised): 29 s (bands at 28 k-points) and 34 s (bands at 150 k-points) on 16 vCPUs (AMD EPYC).", "Together these used 2.3 vCPU-hours."]}}